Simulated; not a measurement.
{"formula": "Pb2ZrTiO6", "space_group": "R3m", "property": "point defect", "of": {"defect": "Ru on Ti's site"}, "method": {"name": "r²SCAN supercell at one k-point, searched from several starting structures in PBEsol, corrected for its size, and set against HSE06's band edges, with the energies of the states that are stable or nearly so from a larger supercell of 130 atoms", "program": "VASP 6.6.1, with our DFT code for the band edges and the permittivity, and pydefect 0.10.1 for the correction", "known_error": "Twenty-nine levels of Ti to Cu, nearly all in tetrahedral semiconductors, were 0.2 eV from measured ones on average, but both in gaps of over 3.5 eV were 0.8 too high; formation energies were 0.5 eV off for Schottky and Frenkel pairs, nearly all in halides, and a like calculation of neutral oxygen vacancies was 0.8 eV off; those tests had no larger supercell and no 4d or 5d guest."}, "notes": ["Charges from +4 to −4 were calculated, in a supercell of 60 atoms whose images lie 10.0 Å apart. There, at one mean-value k-point, away from Γ, VASP relaxed 52 defect structures with PBEsol, and then, with r²SCAN, the best at each charge that the defect held. A relaxation stops, often at its first step in the second functional, once it is predicted to gain under 4 meV more in the first or 8 meV in the second, and that gain is counted. One that runs out of steps may have up to 50 meV left. The size correction (after Kumagai and Oba) uses a static permittivity of 30 to 171 by axis.", "Where Ru has a partly filled d or f shell, its levels are less sure, since r²SCAN misplaces such a shell.", "The remaining notes are on the crystal's structure and ground state.", "In a wide-gap oxide of Ti, V, Nb, Ta, Mo or W, the gap in r²SCAN is typically 0 to 15% below the measured edge of absorption, by our tests."], "caution": "Some of these results are doubtful; see the notes after them.", "structure": {"cell": {"a": 5.735, "c": 14.245}, "sites": [["Pb", "3a", 0, 0, 0], ["Pb", "3a", 0, 0, 0.4975], ["Zr", "3a", 0, 0, 0.7296], ["Ti", "3a", 0, 0, 0.2297], ["O", "9b", 0.1667, 0.8333, 0.2936], ["O", "9b", 0.1768, 0.8232, 0.7987]], "relaxed_in": "r²SCAN", "starting_structure": "a calculated one from the Materials Project"}, "values": {"host_band_gap_eV": 3.88, "stable_charges": [4, 3, 2, 1, 0, -1, -2], "transition_levels": [{"charges": "+4/+3", "above_valence_band_eV": 0.33, "below_conduction_band_eV": 3.56}, {"charges": "+3/+2", "above_valence_band_eV": 0.42, "below_conduction_band_eV": 3.47}, {"charges": "+2/+1", "above_valence_band_eV": 0.44, "below_conduction_band_eV": 3.44}, {"charges": "+1/0", "above_valence_band_eV": 1.85, "below_conduction_band_eV": 2.03}, {"charges": "0/-1", "above_valence_band_eV": 2.29, "below_conduction_band_eV": 1.6}, {"charges": "-1/-2", "above_valence_band_eV": 2.77, "below_conduction_band_eV": 1.12}], "formation_energy_with_fermi_level_at_valence_band_top_eV": {"+4": -2.54, "+3": -2.22, "+2": -1.8, "+1": -1.36, "0": 0.49, "-1": 2.78, "-2": 5.54, "-3": 10.27, "-4": 13.84}, "formation_energy_with_fermi_level_in_mid_gap_eV": 0.49, "growth_for_these_energies": {"favours_the_defect": "most", "chemical_potentials_from_elements_at_0_K_eV": {"Ru": 0.0, "Ti": -6.56}, "in_equilibrium_with": ["the phases into which the crystal would decompose, in its place", "elemental Ru", "solid PbO from the Materials Project", "solid PbTiO₃ from the Materials Project", "solid Pb₄Ru₄O₁₃ from the Materials Project"]}, "unpaired_electrons": {"+4": 0, "+3": 1, "+2": 2, "+1": 3, "0": 2, "-1": 1, "-2": 0}, "capture_of_a_carrier": {"charge_before": 1, "captures": "electron", "zero_phonon_line_eV": 2.03, "relaxation_energy_eV": 0.67, "mean_phonon_energy_meV": 72, "huang_rhys_factor": 9.3, "classical_barrier_to_nonradiative_capture_eV": 0.7, "emission_peak_if_radiative_eV": 1.37, "emission_width_at_300_K_eV": 0.55}}, "ground_state": {"method": "r²SCAN", "program": "our DFT code", "energy_above_hull_meV_per_atom": 31, "magnetic_order": "none"}, "notes_on_the_results": {"notes": ["Aligned by the mean electrostatic potential, HSE06's valence-band top lies 0.43 eV below r²SCAN's, and its conduction-band bottom 0.46 eV above r²SCAN's, whose gap is 2.99 eV with the supercell's settings. These values leave out spin–orbit coupling, which narrows the ground state's gap by 0.04 eV. Unless it is said below, a deep level stays put while those edges move, so its depth changes by that edge's shift.", "With r²SCAN, VASP also relaxed the states that are stable or nearly so in a larger supercell, of 130 atoms whose images lie 12.8 Å apart, and corrected them likewise. That changed their energies by +0.23 eV at +4, +0.13 eV at +3, +0.08 eV at +2, +0.01 eV at +1, +0.02 eV at 0, −0.05 eV at −1 and −0.07 eV at −2. The results include those changes, while the structures, the relaxation that follows a capture and any other state's energy are the first cell's. Counting from the valence-band top, the first cell alone gave (+4/+3) at 0.42 eV; (+3/+2) at 0.47 eV; (+2/+1) at 0.51 eV; (+1/0) at 1.84 eV; (0/−1) at 2.36 eV; (−1/−2) at 2.79 eV.", "At a charge of −2, it has 6 O at 2.07 to 2.11 Å, where Ti had 6 O at 1.89 to 2.09 Å. At a charge of −1, with one unpaired electron and 82% of the atoms' spin on one Ru, it has 6 O at 2.03 to 2.07 Å, where Ti had 6 O at 1.89 to 2.09 Å. At a charge of 0, with two unpaired electrons and 79% of the atoms' spin on one Ru, it has 6 O at 1.91 to 2.03 Å, where Ti had 6 O at 1.89 to 2.09 Å. At a charge of +1, with three unpaired electrons and 72% of the atoms' spin on one Ru, it has 6 O at 1.92 to 1.99 Å, where Ti had 6 O at 1.89 to 2.09 Å. At a charge of +2, with two unpaired electrons and 73% of the atoms' spin on one Ru, it has 6 O at 1.87 to 1.99 Å, where Ti had 6 O at 1.89 to 2.09 Å.", "At a charge of −4 it or the atoms near it can rearrange, but the best such structure that was found misses being stable by 0.53 eV where it comes nearest: it has 3 O at 1.89 to 2.08 Å, where Ti had 6 O at 1.89 to 2.09 Å (of which 3 O are now 2.87 to 3.31 Å away), and lies 1.1 Å off the site, and one O atom has moved 0.8 Å away from the defect's site.", "These energies put the crystal 31 meV per atom above its competing phases of other formulas, so it is taken as level with them, which narrows the chemical potentials' range or fixes them.", "At a charge of +1 the defect can capture an electron from the conduction-band bottom, which frees 2.03 eV. The atoms then move, by 2.7 amu^½ Å in mass-weighted distance, and give 0.67 eV to phonons, so the emission peaks at 1.37 eV. Of that relaxation, 0.29 eV is the correction for the cell's size, mostly for the ions' polarisation beyond it. The motion and its forces are only those within the cell. By the forces that set off that motion, the phonons' mean energy is 72 meV, and so the Huang–Rhys factor is 9.3. That makes the band 0.52 eV wide at half its height in the cold, and 0.55 eV at 300 K. The two states' parabolas cross 0.70 eV up, which is the classical barrier to capture without light. Any error in HSE06's gap passes into these energies. Stiff modes rule the phonons' mean energy, so the Huang–Rhys factor is a lower bound. This isn't the light of a transition within Ru's own d or f shells, which wasn't calculated. The electron is taken from its band's edge, though by this method it first traps itself in this crystal, by 0.39 eV, which would lower the zero-phonon line by as much. In our tests in GaN, this method's emission peaks were 0.15 to 0.9 eV too low.", "O₂ is taken as no richer than at 1000 K and 1 bar, and all else is at 0 K. With the Fermi level less than 1.36 eV above the valence-band top, or less than 1.11 eV below the conduction-band bottom, its energy is below zero, so it would form until it had pushed the Fermi level back.", "The level (+4/+3) lies inside r²SCAN's own valence band, and would leave the gap if it moved with that edge to HSE06's. The level (+3/+2) lies inside r²SCAN's own valence band, and would leave the gap if it moved with that edge to HSE06's. The charges +3 and +2 are stable by 0.05 eV at most, which is within this method's error, so they may not all be stable. Its structure at a charge of +4 and +3 isn't described here, and may differ by bonds that are broken or made. Each charge's spin was chosen at a k-point that splits degenerate levels, and in PBEsol unless another came close there, so a higher one may be the true one. Only the nearest neighbours are listed, so longer bonds may be left out. In such a compound of Pb and Ti, HSE06's gap may be too wide as well as too narrow, and the levels' depths err with it. The edges' error also passes into the formation energies of charged states, and of those with a shallow or localised carrier.", "The functionals r²SCAN and HSE06 agree that this defect can turn positive (a donor level) or negative (an acceptor level), but not on its charges: in r²SCAN it is stable at a charge of +4, +3, +2, +1, 0, −1 and −2; in HSE06 at +2, +1, 0, −1 and −2. A level counts here however deep it is, and needn't dope the crystal. The defect has no settled list of charges in DD-RSH-CAM. Of the levels that can be compared, (+1/0) differs most: r²SCAN and HSE06 put it 48% and 38% of the way up their gaps, and differ by 10% of the gap. Levels that aren't settled in DD-RSH-CAM are left out of this comparison, and the functionals may differ more on those. These results aren't independent: each hybrid starts from r²SCAN's structures and spins and tries no other charge, and r²SCAN takes HSE06's band edges.", "The remaining notes are on the crystal's structure and ground state.", "Another structure of this formula, one from the Materials Project in space group P4mm, lies 10 meV per atom below the crystal."]}, "run_times": {"this_property": ["Our DFT code, r²SCAN single point (10 atoms, 4×4×4 k-mesh): 6 s on 4 vCPUs (AMD EPYC).", "Our DFT code, HSE06 single point with band energies (10 atoms, 50 k-points, bands at 3 k-points): 34 s on 16 vCPUs (AMD EPYC).", "Our DFT code, r²SCAN single point with band energies (10 atoms, 5×5×5 k-mesh, bands at 4 k-points): 7 s on 4 vCPUs (AMD EPYC).", "Our DFT code, r²SCAN DFPT Γ-point phonons, permittivity and Born charges with their ground state (10 atoms, 4×4×4 k-mesh, further k-points of its own for the field's response): 17 s on 16 vCPUs (AMD EPYC).", "Our DFT code, r²SCAN DFPT Γ-point phonons with their ground state (10 atoms, 320 k-points): 36 s on 16 vCPUs (AMD EPYC).", "pydefect, finite-size charge corrections, 58 runs: 2 to 3 s each on 4 vCPUs, summing to 2.4 min.", "Its runs, timed or not, include those on the perfect crystal, and any on an element, but not those behind its hull of competing phases."]}}